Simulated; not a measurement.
{"formula": "LaSeF", "space_group": "P4/nmm", "property": "electric field gradients and quadrupole couplings", "method": {"name": "r²SCAN", "program": "dft", "known_error": "In our tests on 74 crystals, 83 quadrupole couplings of various elements lay typically 10% from the measured ones, and within 25% four times in five, though small ones can be far off."}, "notes": ["The gradients are for atoms at rest. Vzz is the tensor's principal value of largest size. A coupling is the size of eQVzz/h, for the isotope's tabulated quadrupole moment Q (Stone, IAEA, INDC(NDS)-0833, 2021).", "The remaining notes are on the crystal's structure and ground state.", "The gap in r²SCAN is typically 20 to 30% too narrow, by our tests."], "caution": "The crystal's structure or ground state is in some doubt; see the notes after the results.", "values": {"sites": {"La": {"Vzz_1e21_V_per_m2": 3.87, "asymmetry": 0.0, "Vzz_axis": "along c", "isotope": "139La", "quadrupole_coupling_size_MHz": 19.3, "highest_NQR_line_MHz": 4.13}, "Se": {"Vzz_1e21_V_per_m2": -4.12, "asymmetry": 0.0}, "F": {"Vzz_1e21_V_per_m2": 0.32, "asymmetry": 0.0}}}, "structure": {"origin_choice": 2, "cell": {"a": 4.157, "c": 7.171}, "sites": [["La", "2c", 0.25, 0.25, 0.2183], ["Se", "2c", 0.25, 0.25, 0.6515], ["F", "2a", 0.75, 0.25, 0]], "relaxed_in": "r²SCAN", "starting_structure": "a calculated one from the Alexandria database"}, "ground_state": {"method": "r²SCAN", "program": "dft", "energy_above_hull_meV_per_atom": 8, "magnetic_order": "none"}, "notes_on_the_results": {"notes": ["The remaining notes are on the crystal's structure and ground state.", "The crystal lies 8 meV per atom above another structure of this formula, one from the Materials Project in space group P6_3/mmc."]}, "run_times": {"this_property": ["r²SCAN single point with electric field gradients (6 atoms, 294 k-points): 7 s on 4 vCPUs (AMD EPYC)."]}}